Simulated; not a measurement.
{"formula": "K2CuCl3F", "space_group": "Amm2", "property": "refractive index and optical absorption", "method": {"name": "r²SCAN+rVV10 by independent particles, moved to HSE06's gap, without excitons, local fields, phonons or spin–orbit coupling", "program": "dft", "known_error": "We have no test on magnets, and in our tests on 54 other crystals with direct gaps over 1.2 eV, it missed the refractive index measured below the gap by 3% on average."}, "notes": ["The onsets share the error of HSE06's gap. In our tests on 44 magnetic insulators of 3d metals, HSE06 missed the measured gap, mostly an edge of absorption, by 0.7 eV on average, and was usually too wide.", "The remaining notes are on the crystal's structure and ground state.", "Without a U, the gap in r²SCAN+rVV10 of a compound with moments on an open d shell can be several times too narrow.", "r²SCAN+rVV10 can choose the wrong magnetic order, or give one to a crystal that really has none."], "caution": "Some of these results are doubtful; see the notes after them.", "structure": {"cell": {"a": 3.803, "b": 8.826, "c": 10.217}, "sites": [["K", "4d", 0, 0.2169, 0], ["Cu", "2b", 0.5, 0, 0.2523], ["Cl", "2b", 0.5, 0, 0.4704], ["Cl", "4e", 0.5, 0.2556, 0.2476], ["F", "2b", 0.5, 0, 0.0644]], "relaxed_in": "r²SCAN+rVV10", "starting_structure": "a calculated one, made by putting other elements into a structure from the Materials Project or the Crystallography Open Database and relaxing it with the learned potential PET-OMat"}, "values": {"refractive_index_at_long_wavelengths": 1.64, "electronic_permittivity": 2.68, "refractive_index_at_589_nm": 1.68, "refractive_index_at_589_nm_by_polarisation": {"along a": 1.55, "along b": 1.76, "along c": 1.72}, "birefringence_at_long_wavelengths": 0.169, "birefringence_at_589_nm": 0.211, "abbe_number": 16, "onset_of_direct_absorption_at_1_per_μm_eV": 3.28, "onset_above_band_gap_eV": 0.14, "onset_of_direct_absorption_at_10_per_μm_eV": 3.28, "direct_absorption_at_589_nm_per_μm": 0, "efficiency_of_an_ideal_solar_cell_0.5_μm_thick_by_direct_absorption_percent": 1.0}, "ground_state": {"method": "r²SCAN+rVV10", "program": "dft", "energy_above_hull_meV_per_atom": 52, "magnetic_order": "antiferromagnetic"}, "notes_on_the_results": {"notes": ["Every transition is moved up by 1.78 eV, which makes the least direct gap 3.28 eV, as in HSE06. The band gap in HSE06 is 3.14 eV, and without phonons nothing is absorbed between the two.", "The transition across r²SCAN+rVV10's least direct gap is forbidden or nearly so: its Kane energy 2|p|²/m is under 0.01 eV. No transition at that point up to 3.0 eV higher has a mean Kane energy of 1 eV. But absorption is strong just above that gap, so the transition across the least direct gap doesn't describe the edge.", "The polarisations' onsets lie close together: their spread, from where one reaches 1 per μm to where all do, is 0.01 eV.", "Up to 10 eV, the mean ε₂, smoothed by 0.1 eV, has 6 peaks, of which the lowest in energy and the most prominent are 0.84 at 4.7 eV, 1.5 at 5.1 eV, 2.3 at 6.2 eV and 1.9 at 8.1 eV.", "Sunlight (AM1.5G) offers 1.2 mA/cm² above the band gap of 3.14 eV, of which a film 500 nm thick on a mirror, with no reflection at its front, absorbs 0.4 by direct transitions. With only the radiative loss of a perfect absorber with that gap, a film's efficiency would be 1.0%. That is as uncertain as the absorption near the edge.", "The shift exceeds the gap that it corrects, so the strength of the absorption near the edge is uncertain. Where that absorption is strong, the index is uncertain too, even at long wavelengths. In a magnet one shift for all transitions is crude, and those within an ion's own shell, which colour many such crystals, are missing."]}, "run_times": {"this_property": ["HSE06 single point with band energies (14 atoms, 3×3×3 k-mesh, bands at 7 k-points, spin-polarised): 57 s on 16 vCPUs (Intel Xeon).", "r²SCAN+rVV10 single point with independent-particle optics (14 atoms, 5×5×5 k-mesh, 128 bands, k·p interpolation between the k-points, spin-polarised): 48 s on 16 vCPUs (Intel Xeon).", "r²SCAN+rVV10 single point with independent-particle optics (14 atoms, 5×5×5 k-mesh, 1 k-point for the optics, 22 empty bands, spin-polarised): 44 s on 16 vCPUs (Intel Xeon).", "Together these used 40 vCPU-minutes."]}}